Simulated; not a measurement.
{"material": "amorphous Hf₅₇Al₄₃ oxynitride with 18% N", "nominal_atomic_percent": {"Al": 16.3, "Hf": 21.61, "N": 11.18, "O": 50.91}, "how_its_cells_were_made": "The learned potential PET-MAD-S 1.6 cooled 6 melts of about 100 atoms (starting temperature 4300 to 4500 K) at 94 to 99 K/ps, with its pressure corrected to DFT's, to 45% of their starting temperature, and then to 300 K in a few ps. VASP, in r²SCAN+rVV10 without spin, then relaxed each glass's atoms and volume at 0 K. Springs kept the hot anions from pairing. So fast a quench leaves more disorder than a real glass has, and the composition may really crystallise or unmix.", "cell": "Number 2 of 6. One cell's values scatter about the glass's.", "atoms_in_the_cell": {"Al": 15, "Hf": 22, "N": 11, "O": 50}, "structure": {"method": "A learned potential's quench, last relaxed in r²SCAN+rVV10 by our DFT code.", "cubic_cell_side_angstrom": 10.68, "positions_angstrom": {"Al": [[5.65, 2.97, 1.69], [5.39, 8.37, 10.27], [7.46, 3.83, 8.22], [3.46, 6.94, 5.28], [9.93, 9.94, 1.72], [7.44, 0.63, 4.55], [2.37, 9.49, 9.98], [2.59, 4.18, 6.53], [7.32, 7.3, 8.25], [8.75, 7.24, 2.69], [5.08, 3.99, 9.37], [5.62, 5.01, 6.56], [1.23, 8.23, 7.25], [5.86, 6.7, 4.24], [7.87, 4.74, 0.52]], "Hf": [[8.47, 1.9, 1.83], [1.73, 0.55, 6.99], [4.78, 1.7, 7.22], [8.02, 4.19, 4.06], [1.94, 3.05, 9.3], [4.98, 0.75, 10.42], [0.5, 3.11, 4.32], [4.69, 9.86, 4.81], [10.64, 5.71, 8.18], [10.65, 4.41, 1.11], [7.49, 10.6, 7.58], [3.26, 7.76, 2.24], [10.34, 10.31, 4.62], [9.0, 7.78, 10.52], [10.55, 0.04, 9.58], [3.0, 4.6, 3.01], [2.02, 1.15, 1.76], [2.72, 6.23, 9.99], [0.3, 6.5, 4.43], [10.02, 2.73, 7.17], [6.59, 9.14, 2.05], [4.42, 8.67, 7.72]], "N": [[5.04, 7.98, 5.32], [1.05, 4.08, 7.51], [1.35, 9.69, 8.42], [6.45, 8.83, 7.69], [0.54, 1.61, 8.39], [8.49, 8.77, 1.63], [3.37, 4.54, 9.11], [4.13, 9.68, 9.53], [0.34, 1.46, 5.53], [9.13, 6.06, 1.0], [5.68, 3.51, 7.6]], "O": [[6.07, 0.72, 5.87], [4.53, 3.48, 2.86], [6.6, 1.49, 1.37], [6.82, 4.46, 9.82], [2.42, 8.14, 0.49], [7.11, 4.09, 2.02], [3.44, 1.64, 8.86], [6.23, 9.89, 0.26], [0.24, 6.84, 6.41], [1.38, 7.08, 8.72], [5.05, 7.91, 1.35], [9.64, 0.73, 0.71], [9.1, 5.87, 3.78], [0.93, 9.53, 5.93], [2.03, 2.65, 3.15], [3.55, 9.47, 3.27], [1.83, 4.61, 4.94], [3.07, 2.45, 6.38], [0.67, 10.54, 2.75], [6.31, 10.25, 3.67], [10.08, 8.19, 3.74], [7.49, 2.28, 3.95], [8.56, 10.51, 5.72], [4.26, 6.21, 3.6], [8.16, 2.14, 7.66], [6.03, 0.91, 8.63], [9.14, 4.35, 8.21], [3.92, 5.37, 6.18], [2.12, 7.24, 4.03], [9.04, 3.37, 0.39], [7.0, 7.35, 3.14], [8.86, 9.99, 8.85], [9.77, 3.19, 2.83], [1.39, 2.85, 0.62], [1.64, 0.23, 0.05], [3.72, 10.45, 6.58], [10.56, 9.02, 0.22], [6.85, 5.82, 7.48], [2.85, 7.77, 6.7], [2.97, 5.74, 1.34], [8.86, 0.29, 3.18], [4.96, 2.91, 0.06], [9.09, 7.12, 8.56], [4.41, 7.16, 9.22], [6.44, 5.15, 4.94], [0.79, 5.05, 10.07], [3.88, 0.84, 1.44], [9.53, 3.87, 5.4], [0.8, 5.13, 2.81], [7.0, 7.52, 10.03]]}}, "density": {"method": "The volume that VASP's r²SCAN+rVV10 gave after the learned potential's quench.", "known_error": "It was 4% from the measured density (root mean square) in 45 oxide glasses and dense films.", "g_per_cm3": 7.2}, "thermal_conductivity": {"method": "Calculated by the harmonic theory of Allen and Feldman, in r²SCAN+rVV10 without spin, by our plane-wave PAW DFT code. That relaxed the cell's atoms again at its volume, to 0.003 eV/Å, and found its force constants by perturbation theory, at 500 eV and Γ. They were interpolated to 4×4×4 wavevectors, with the long-ranged forces of the Born charges. A mode's diffusivity sums its couplings to the others by the heat flux, and we gave that sum's delta function a Gaussian's standard deviation of 1.3 meV, which is four spacings of the lower half of the modes. The modes have Bose–Einstein statistics, and the structure is frozen at every temperature. Anharmonicity, the long free paths of sound waves, any electrons' heat and a film's interfaces are left out.", "known_error": "It usually reads low, and it failed its check on films. For about 55 bulk oxide glasses at room temperature, it gave a median 0.8 of the measured value, and 0.65 to 1.1 for eight in ten. About a quarter of those were measured as diffusivities, which we multiplied by our own heat capacities. For 19 oxide and nitride films the median was 0.8 too, but that range was 0.5 to 1.6, and it predicted the changes between one laboratory's films no better than assuming none. In–Zn and In–Ga–Zn oxides read 0.45 to 0.75, and no oxide of Hf or Zr could be checked. Other temperatures are nearly unchecked, and the cold values can be much lower still, as Si₃N₄'s was at 100 K.", "at_300_k_w_per_m_k": 0.784, "along_x_y_and_z_at_300_k_w_per_m_k": [0.806, 0.712, 0.833], "by_temperature_w_per_m_k": {"100 K": 0.364, "150 K": 0.51, "200 K": 0.627, "250 K": 0.717, "300 K": 0.784, "400 K": 0.872, "500 K": 0.922, "600 K": 0.953}}, "dielectric_response": {"method": "Perturbation theory in r²SCAN+rVV10 by our DFT code, on a shifted 2×2×2 mesh, with the ions' part from the harmonic modes at Γ. One soft mode can dominate that part in a cell.", "known_error": "These weren't themselves checked against measurements. In 356 oxide cells both constants were a median 2% above those of a method in VASP, whose static constant erred by about 25% against measured oxides. That one was 1.6 to 1.8 times too high for five of nine films with much La or Zr, and only 0.4 to 0.6 of the four highest measured constants, those of Nb₂O₅, SrTa₂O₆, LaLuO₃ and a bismuth borate.", "electronic_dielectric_constant": 4.09, "static_dielectric_constant": 15.7, "mean_born_charges_e": {"Al": 2.91, "Hf": 4.72, "N": -2.78, "O": -2.34}}, "run_times": ["r²SCAN+rVV10 relaxation, perturbation theory with a field and Allen–Feldman sums in our DFT code (98 atoms): 594 s on 16 vCPUs (AMD EPYC)."]}